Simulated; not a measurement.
{"formula": "LaNi2In3", "space_group": "P6/mmm", "property": "optical response and colour of a metal", "method": {"name": "r²SCAN", "program": "dft", "known_error": "In our tests on 21 metals, its reflectance near 633 nm missed the measured one by 4 percentage points in the median, but by 19 to 28 in copper, TiN and AuAl₂, and in an earlier test by 38 in VN."}, "notes": ["The spectrum is that of independent particles, without local fields or spin–orbit coupling. The free electrons' damping isn't calculated, but taken as 0.1 eV. The transitions between bands are smeared by 0.1 eV, and their lifetimes, which would smooth peaks and dips, are left out.", "A reflectance is a flat surface's at normal incidence, and the colour is that of its mirror reflection in daylight. They and ε are means over polarisations. The film is free-standing and has that mean ε, and the sunlight is AM1.5G. The sphere is far smaller than the wavelength, and a value for a range is a mean over photon energy. The dip is the lowest clear local minimum from 390 to 750 nm, and its place is only rough.", "r²SCAN misplaces the f levels of La, so the transitions from or to them are unreliable.", "The lowest plasmon is taken as the first energy at which ε₁ rises through zero with an ε₂ under 2, or under 5 if that zero is sharp. The strongest peak of energy loss can lie far higher. Over 8 eV ε₁ often grazes zero, so the plasmon can be many eV wide, and another zero could have counted. Its energy hasn't been tested against measurement."], "values": {"unscreened_plasma_energy_of_free_electrons_eV": 2.99, "least_unscreened_plasma_energy_over_polarisations_eV": 2.78, "polarisation_of_plasmon_and_onset": "along c", "lowest_plasmon_eV": 12.48, "interband_onset_eV": null, "reflectance_percent": {"450 nm": 42, "550 nm": 49, "633 nm": 55, "650 nm": 56}, "permittivity_at_633_nm": {"ε1": -3.3, "ε2": 16}, "dip_in_reflectance": {"wavelength_nm": 440, "reflectance_percent": 41}, "interband_ε2": {"0.5 eV": 89, "0.75 eV": 57, "1 eV": 29, "1.25 eV": 25, "1.5 eV": 21, "2 eV": 15, "3 eV": 13, "5 eV": 8.9}, "plasmonic_quality_−ε1/ε2_at_633_nm": 0.21, "colour_CIELAB": {"L*": 76, "a*": 2, "b*": 7, "C*": 7}, "sunlight_absorbed_by_an_opaque_piece_percent": 42, "daylight_through_a_10_nm_film_percent": 31, "width_of_hyperbolic_range_eV": 0.0, "absorption_of_a_small_sphere_in_water_um2_per_um3": {"400 to 700 nm": 18, "700 to 1350 nm": 6.1}, "mean_interband_ε2_from_800_to_2500_nm": 41}, "structure": {"cell": {"a": 9.787, "c": 4.393}, "sites": [["La", "1a", 0, 0, 0], ["La", "2d", "1/3", "2/3", 0.5], ["Ni", "6l", 0.1819, 0.3638, 0], ["In", "3f", 0.5, 0, 0], ["In", "6k", 0.2923, 0, 0.5]], "relaxed_in": "r²SCAN", "starting_structure": "a guess, made by putting other elements into a known structure and scaling its cell"}, "ground_state": {"method": "r²SCAN", "program": "dft", "energy_above_hull_meV_per_atom": 49, "magnetic_order": "none"}, "notes_on_the_results": {"notes": ["The free electrons' plasma energy is 2.99 eV (2.8 across c and 3.4 along c). The plasmon is given for light polarised along c, where the crystal conducts best. That polarisation's ε₁ first rises through zero at 2.15 eV, but with an ε₂ of 14 that is too damped to count as a plasmon. The lowest zero that is sharp, or has little loss, is the plasmon at 12.48 eV.", "For light polarised along c, the ε₂ of the transitions between bands is already over 1 at 0.3 eV, the lowest energy that is looked at, so no onset is given. A clear window, in which it stays under 1 just above the plasmon, is looked for only where the plasmon lies under 5 eV.", "The absorption of a small sphere of it in water has no strong, clear peak between 0.5 and 5 eV, but rises to 60 μm² per μm³ by 5 eV. The sphere's plasmon needs ε₁ near −3.5 and a small ε₂.", "From 3.23 eV to 3.72 eV, ε₁ is negative for one polarisation and positive for another, and that is the widest of several such stretches. But to count as hyperbolic it has to be larger in size than ε₂ in both, and no such range is 0.05 eV wide. Within that stretch it comes nearest at 3.48 eV, where ε is 2.4 + 13i across c and −0.99 + 13i along c."]}, "run_times": {"this_property": ["r²SCAN single point with independent-particle optics (18 atoms, 250 k-points, 300 bands, k·p interpolation between the k-points): 7.4 min on 4 vCPUs (Intel Xeon)."]}}